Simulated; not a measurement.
{"formula": "Sr5Ag2F12", "space_group": "C2/m", "property": "relaxed structure and formation energy", "method": {"name": "r²SCAN", "program": "dft", "known_error": "On oxides and halides in our tests, it missed measured formation enthalpies by 0.07 eV per atom and volumes by 1% on average. Its competing phases and elements may have used any of our builds. Put on one zero, their energies agreed within 0.13 meV per atom in nine of ten, but about one magnetic run in fifty ended in another state."}, "notes": ["A learned potential took the relaxation's first steps, and DFT finished it. No distortion of lower symmetry was looked for, except any that an order of spins or orbitals brings, so the crystal may be unstable against one.", "The hull is built from a list of measured and predicted phases of these elements, in the same method. Most of those were relaxed by a learned potential and then loosely by DFT, which in a few left the potential's cell as it was.", "In our tests the cohesive energies of 22 transition metals missed by 0.4 eV per atom on average, and a compound carries its elements' errors in proportion.", "A label such as Sr1 counts that element's sites, in the structure's order.", "The formation energy is relative to fcc Ag, fcc Sr (ferromagnetic in r²SCAN, unlike the real metal; the moments lower that metal by about 8 meV per Sr atom) and F₂ molecules.", "Our list of phases has no other structure of this formula, so none was compared.", "r²SCAN puts Cu's and Ag's filled d levels too high, so such a compound's gap is typically 1 to 2 eV too narrow, and can close."], "values": {"formation_energy_eV_per_atom": -3.487, "energy_above_hull_meV_per_atom": 105, "cohesive_energy_eV_per_atom": 4.82, "band_gap_eV": 3.17, "gap_is_direct": true, "least_direct_gap_eV": 3.17, "density_g_per_cm3": 4.58, "volume_Å3_per_atom": 16.82, "magnetic_order": "none", "dimensions_of_bonding": 3, "is_polar": false, "nearest_neighbours_Å": {"Sr–F": 2.34, "Ag–F": 2.39}, "neighbours": {"Ag": "6 F (2 at 2.39, 2 at 2.42 and 2 at 2.53 Å) and 1 Ag at 2.73 Å", "Sr1": "6 F (2 at 2.34 and 4 at 2.54 Å) [SrF₆ octahedron, angles 73 to 107°]", "Sr2": "7 F (3 at 2.41, 2 at 2.47 and 2 at 2.49 Å)", "Sr3": "7 F at 2.40 to 2.65 Å [2 more F at 3.42 Å]", "F1": "1 Sr at 2.34 Å and 2 Ag at 2.42 Å", "F2": "2 Sr at 2.40 and 2.41 Å and 2 Ag at 2.53 Å", "F3": "4 Sr at 2.47 to 2.65 Å", "F4": "1 Ag at 2.39 Å and 3 Sr (1 at 2.41, 1 at 2.43 and 1 at 2.53 Å)"}, "shortest_distances_of_other_pairs_Å": {"Ag–Sr": 3.51, "Sr–Sr": 3.93}, "lowest_mixture_of_other_formulas": [{"formula": "SrF2", "space_group": "Fm-3m", "share_of_atoms": 0.789, "formation_energy_eV_per_atom": -4.24, "structure_is_from": "the Materials Project"}, {"formula": "AgF", "space_group": "P6_3/mmc", "share_of_atoms": 0.21, "formation_energy_eV_per_atom": -1.159, "structure_is_from": "our own calculations"}], "energy_above_that_mixture_meV_per_atom": 105}, "structure": {"cell": {"a": 13.628, "b": 6.049, "c": 8.15, "beta": 107.98}, "sites": [["Ag", "4g", 0, 0.2253, 0], ["Sr", "2c", 0, 0, 0.5], ["Sr", "4i", 0.309, 0, 0.652], ["Sr", "4i", 0.3213, 0, 0.159], ["F", "4i", 0.0568, 0, 0.8018], ["F", "4i", 0.4943, 0, 0.7629], ["F", "8j", 0.1566, 0.2507, 0.5638], ["F", "8j", 0.183, 0.2694, 0.1023]], "relaxed_in": "r²SCAN", "before_relaxation": {"source": "a calculated one from the Alexandria database", "space_group": "C2/m", "cell": {"a": 13.693, "b": 6.212, "c": 8.287, "beta": 108.25}, "sites": [["Ag", "4g", 0, 0.2233, 0], ["Sr", "2c", 0, 0, 0.5], ["Sr", "4i", 0.3101, 0, 0.6514], ["Sr", "4i", 0.3195, 0, 0.1586], ["F", "4i", 0.0518, 0, 0.7975], ["F", "4i", 0.496, 0, 0.7639], ["F", "8j", 0.157, 0.2506, 0.5632], ["F", "8j", 0.1835, 0.2726, 0.1027]]}}, "notes_on_the_results": {"notes": ["Through its 6 F, Ag shares edges with 2 Ag and 4 Sr, and corners with 4 Sr. Through its 6 F, Sr1 shares edges with 2 Sr, and corners with 4 Ag and 8 Sr (Sr–F–Sr 112 to 123°). Through its 7 F, Sr2 shares edges with 2 Ag and 7 Sr, and corners with 3 Sr. Through its 7 F, Sr3 shares edges with 2 Ag and 6 Sr, and corners with 2 Ag and 3 Sr.", "The AgF in the mixture lies 20 meV per atom below a measured form, which is in space group Fm-3m (COD 9008598).", "No moments survive from a start with parallel spins.", "The band gap is direct, at Γ."]}, "run_times": {"relaxation_and_ground_state": ["The learned potential PET-MAD, first guess at the structure, which DFT may not use (19 atoms): 12 s on 4 vCPUs (Intel Xeon).", "r²SCAN single point (19 atoms, 36 k-points, spin-polarised): 19 s on 4 vCPUs (AMD EPYC).", "r²SCAN single point (19 atoms, 135 k-points): 9 s on 16 vCPUs (AMD EPYC).", "r²SCAN relaxation (19 atoms, 36 k-points, 6 steps): 8 s on 16 vCPUs (AMD EPYC).", "r²SCAN single point with band energies (19 atoms, 36 k-points, bands at 86 k-points): 15 s on 16 vCPUs (AMD EPYC).", "r²SCAN single point with band energies (19 atoms, 36 k-points, bands at 5 k-points): 11 s on 4 vCPUs (AMD EPYC).", "Together these used 11 vCPU-minutes."]}}